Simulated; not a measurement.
{"formula": "BaYPt2Ga2", "space_group": "P-3m1", "property": "relaxed structure and formation energy", "method": {"name": "r²SCAN", "program": "our DFT code", "known_error": "On alloys and other crystals with few anions or none in our tests, it missed measured formation enthalpies by 0.05 eV per atom and volumes by 1.5% on average. Its competing phases and elements may have used any of our builds. Put on one zero, their energies agreed within 0.13 meV per atom in nine of ten, but about one magnetic run in fifty ended in another state."}, "notes": ["A learned potential took the relaxation's first steps, and DFT finished it. No distortion of lower symmetry was looked for, except any that an order of spins or orbitals brings, so the crystal may be unstable against one.", "The values with spin–orbit coupling rest on a further run, with no atom moved. All the others leave it out. In our tests on six compounds, our DFT code and VASP differed by 0.01 eV per atom on average in the coupling's effect on the formation energy.", "The hull is built from a list of measured and predicted phases of these elements, in the same method. Most of those were relaxed by a learned potential and then loosely by DFT, which in a few left the potential's cell as it was.", "In our tests the cohesive energies of 22 transition metals missed by 0.4 eV per atom on average, and a compound carries its elements' errors in proportion.", "The states at the Fermi level are averaged over about 0.1 eV.", "Our list of phases has no other structure of this formula, so none was compared."], "values": {"formation_energy_eV_per_atom": -1.024, "energy_above_hull_meV_per_atom": 38, "cohesive_energy_eV_per_atom": 4.89, "band_gap_eV": 0.0, "states_at_fermi_level_per_eV_per_atom": 0.56, "unenhanced_sommerfeld_coefficient_mJ_per_K2_per_mol_of_atoms": 1.32, "density_g_per_cm3": 9.0, "volume_Å3_per_atom": 23.25, "magnetic_order": "none", "formation_energy_with_spin_orbit_eV_per_atom": -1.009, "band_gap_with_spin_orbit_eV": 0.0, "states_at_fermi_level_with_spin_orbit_per_eV_per_atom": 0.45, "dimensions_of_bonding": 3, "is_polar": false, "nearest_neighbours_Å": {"Pt–Ga": 2.57, "Y–Pt": 3.02, "Ba–Ga": 3.53}, "neighbours": {"Ba": "6 Ga at 3.53 Å and 6 Pt at 3.57 Å", "Y": "6 Pt at 3.02 Å and 6 Ga at 3.05 Å", "Pt": "4 Ga (3 at 2.57 and 1 at 3.22 Å), 3 Y at 3.02 Å and 3 Ba at 3.57 Å", "Ga": "4 Pt (3 at 2.57 and 1 at 3.22 Å), 3 Y at 3.05 Å and 3 Ba at 3.53 Å"}, "lowest_mixture_of_other_formulas": [{"formula": "BaPtGa", "space_group": "P2_13", "share_of_atoms": 0.5, "formation_energy_eV_per_atom": -0.92, "structure_is_from": "OQMD"}, {"formula": "YPtGa", "space_group": "Pnma", "share_of_atoms": 0.5, "formation_energy_eV_per_atom": -1.203, "structure_is_from": "the Materials Project"}], "energy_above_that_mixture_meV_per_atom": 38}, "structure": {"cell": {"a": 4.455, "c": 8.116}, "sites": [["Ba", "1a", 0, 0, 0], ["Y", "1b", 0, 0, 0.5], ["Pt", "2d", "1/3", "2/3", 0.3056], ["Ga", "2d", "1/3", "2/3", 0.7024]], "relaxed_in": "r²SCAN", "before_relaxation": {"source": "a calculated one from the Alexandria database", "space_group": "P-3m1", "cell": {"a": 4.499, "c": 8.113}, "sites": [["Ba", "1a", 0, 0, 0], ["Y", "1b", 0, 0, 0.5], ["Pt", "2d", "1/3", "2/3", 0.3059], ["Ga", "2d", "1/3", "2/3", 0.7016]]}}, "notes_on_the_results": {"notes": ["The formation energy is relative to bcc Ba, hcp Y (ferromagnetic in r²SCAN, unlike the real metal; the moments lower that metal by about 40 meV per Y atom), fcc Pt and α-Ga.", "No lower state came from starting with parallel spins."]}, "run_times": {"relaxation_and_ground_state": ["The learned potential PET-MAD, first guess at the structure, which DFT may not use (6 atoms): 15 s on 4 vCPUs (AMD EPYC).", "Our DFT code, r²SCAN single point, 5 runs (6 atoms): from 8 s (288 k-points, light settings) to 16 s (726 k-points) on 4 vCPUs (AMD EPYC), summing to 55 s.", "Our DFT code, r²SCAN relaxation (6 atoms, 375 k-points, 5 steps): 18 s on 4 vCPUs (AMD EPYC).", "Our DFT code, r²SCAN single point with band energies (6 atoms, 375 k-points, bands at 208 k-points): 20 s on 4 vCPUs (AMD EPYC).", "Our DFT code, r²SCAN single point with density of states (6 atoms, 196 k-points, 1,568-point k-mesh for the density of states): 13 s on 4 vCPUs (AMD EPYC).", "Our DFT code, r²SCAN+SOC single point with density of states (6 atoms, 196 k-points, 1,568-point k-mesh for the density of states): 22 s on 16 vCPUs (AMD EPYC).", "Together these used 14 vCPU-minutes."]}}